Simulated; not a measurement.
{"formula": "PbSn2GeBr8", "space_group": "P2/m", "property": "effective masses", "method": {"name": "r²SCAN+rVV10 without spin–orbit coupling or phonons, as the bare bands' conductivity masses, averaged over each edge's carriers at 300 K", "program": "The DFT code and BoltzTraP2 26.3.1", "known_error": "Without spin–orbit coupling, masses in compounds of Tl, Pb, Bi, Po or At can be far off, and in our tests on two lead chalcogenides were about four times the measured ones or more."}, "notes": ["A carrier's mass is the harmonic mean over directions.", "The distance to the next band is the least at one k-point, among the states within 0.1 eV of the edge.", "Spin–orbit coupling on its heavy atoms can change the masses markedly.", "Coordinates of k are in the reciprocal axes of the conventional cell.", "The remaining notes are on the crystal's structure and ground state.", "Without spin–orbit coupling, the gap in r²SCAN+rVV10 of a compound of Pb, Bi or Po can be far wider than the real one, as it is in PbTe and Bi₂Te₃.", "With spin–orbit coupling a gap in r²SCAN+rVV10 is usually too narrow, so it needn't be nearer the real one than the gap without."], "values": {"electron_mass_mₑ": 0.41, "electron_masses_by_direction_mₑ": {"along [10−1]": 0.19, "along b": 0.93, "along [101]": 1.3}, "electron_density_of_states_mass_mₑ": 0.58, "effective_density_of_conduction_states_at_300_K_per_cm3": 1.1e+19, "conduction_bottom_at": "zone-boundary point k = (0, 0, 0.5)", "distance_to_the_next_conduction_band_eV": 0.1, "hole_mass_mₑ": 0.71, "hole_masses_by_direction_mₑ": {"at 15° from [10−1]": 0.48, "at 17° from [101]": 0.78, "along b": 1.1}, "hole_density_of_states_mass_mₑ": 0.77, "effective_density_of_valence_states_at_300_K_per_cm3": 1.7e+19, "valence_top_at": "zone-boundary point k = (0, 0.5, 0)", "distance_to_the_next_valence_band_eV": 0.37}, "structure": {"cell": {"a": 6.677, "b": 8.572, "c": 7.014, "beta": 90.16}, "sites": [["Pb", "1a", 0, 0, 0], ["Sn", "2l", 0.5, 0.2589, 0.5], ["Ge", "1b", 0, 0.5, 0], ["Br", "2m", 0.2503, 0, 0.6435], ["Br", "2n", 0.2328, 0.5, 0.6677], ["Br", "4o", 0.2501, 0.2672, 0.1499]], "relaxed_in": "r²SCAN+rVV10", "starting_structure": "a calculated one from the Alexandria database"}, "ground_state": {"method": "r²SCAN+rVV10", "program": "dft", "energy_above_hull_meV_per_atom": 54, "magnetic_order": "none"}, "run_times": {"this_property": ["r²SCAN+rVV10 single point with band energies, 6 runs (12 atoms, 24 k-points): from 15 s (bands at 48 k-points) to 26 s (bands at 320 k-points) on 16 vCPUs (Intel Xeon), summing to 1.9 min.", "BoltzTraP2, band interpolation and Boltzmann transport (12 atoms, 4 bands, 711 irreducible k-points): 25 s on 4 vCPUs (AMD EPYC).", "Together these used 33 vCPU-minutes."]}}